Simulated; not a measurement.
{"reaction": "W(NtBu)2Cl2 → W(NtBu)2Cl + Cl", "what": "Loss of Cl from bis(tert-butylimido)dichlorotungsten as a radical, in the gas", "ligands": {"NtBu": "tert-butylimido"}, "about": "Each species is calculated as one uncharged molecule in vacuum, in its lowest form found, whatever its form in a real solid, liquid or vapour. Molecules are chosen to fill series, and some have never been made.", "series": ["Loss of X from W(NtBu)2X2 as a radical, in the gas"], "method": {"program": "The DFT code, in Gaussian basis sets, with all electrons and scalar relativity (X2C).", "structures": "Shapes, conformers and spins were searched with the learned potential OrbMol-v2. The lowest few of each spin were then relaxed in PBE0-D3(BJ), which also gave the harmonic vibrations. That used x2c-TZVPPall on C and H, and the energies' basis on other atoms.", "energies": "Single points on those structures, each with a search for lower electronic states, in x2c-TZVPPall (quadruple zeta from K on) with added diffuse functions, and with no counterpoise correction. Open shells are unrestricted, and so is a singlet where that lowers it. Each species has the spin that is lowest in ωB97M-V, which is the main method. ωB97M(2) is a double hybrid. Its second-order term can fail badly for a partly filled d shell, above all in the first row.", "CCSD(T)": "On restricted Hartree–Fock orbitals, in x2c-TZVPPall, plus MP2's change on going to x2c-QZVPPall with added diffuse functions. Hf to Hg instead have cc-pwCVTZ-PP and cc-pwCVQZ-PP, with core potentials. The valence is correlated, with any shells just under it, and the rest is frozen. It isn't extrapolated to a complete basis.", "thermal_terms": "An ideal gas at 1 bar, of rigid rotors with PBE0-D3(BJ)'s unscaled harmonic vibrations. The entropy of modes under about 100 cm⁻¹ is damped by Grimme's formula. Only one conformer counts, so entropies and free energies of floppy molecules are rough. All the methods share these terms, and the spin–orbit shift.", "charges_and_bond_orders": "Intrinsic charges and spin populations come from the DFT code's own form of intrinsic atomic orbitals, and bond orders are Wiberg–Mayer indices in similar orbitals.", "spin_orbit_coupling": "Its shift is that of self-consistent two-component PBE0, in a triple-zeta basis with spin–orbit core potentials on heavy atoms. A light degenerate radical has its first-order lowering instead, and a free F, Cl or Br atom has its hydride's shift plus that lowering (an atom's from the DFT code's built-in PBE atom)."}, "check_against_measurements": "On 30 measured transition metals' bond enthalpies (nearly all to F, Cl or methyl, and none of them to Zr or Hf), ωB97M-V is off by a mean of 18 kJ/mol (4.8%), and passes the marks that were set beforehand. Its changes between like molecules are 23% off, and 47 of the 49 clear ones have the right sign. The other methods' mean errors are PBE0-D3(BJ) 3.7%, r²SCAN-D4 6.2%, ωB97M(2) 5.3%, CCSD(T) 3.8% on 25. CCSD(T)'s leaves out 1 case with a free Cu atom or opposed spins, withheld by a rule made after this check showed that such values can be far off.", "check_of_the_search": "Of 139 random reactions that were searched again, with 2.5 times the effort and other random starts, 0 of 263 species and 2 of 32 saddles came out over 4 kJ/mol lower. The largest fall in a barrier was 41 kJ/mol (13%). The reaction enthalpies moved by a mean of 0.1 kJ/mol (0.04%). That leaves out 1 whose repeat hadn't ended.", "products_less_reactants": {"enthalpy_at_298_K_kJ_per_mol": {"ωB97M-V": 434.8, "PBE0-D3(BJ)": 442.6, "r²SCAN-D4": 449.5, "ωB97M(2)": 446.1, "CCSD(T)": 436.0}, "agreement": "The 5 values agree on its sign. They span 15 kJ/mol, or 3% of ωB97M-V's.", "its_parts_kJ_per_mol": {"ωB97M-V electronic energy": 442.3, "spin–orbit shift": -4.5, "PBE0-D3(BJ) zero-point energy": -5.5, "heating to 298 K": 2.5}, "PBE0-D3(BJ)_entropy_at_298_K_J_per_mol_K": 155, "ωB97M-V_Gibbs_energy_at_1_bar_kJ_per_mol": {"298 K": 388, "500 K": 356, "700 K": 324}, "D3(BJ)_dispersion's_part_of_PBE0's_value_kJ_per_mol": 12.3}, "the_broken_bond_in_PBE0-D3(BJ)": {"ligand": "Cl", "distances_Å": {"W–Cl": 2.282}, "bond_order": 0.81, "relaxed_force_constant_N_per_m": 261, "ligand's_intrinsic_charge_e": -0.38, "ligand's_Bader_charge_e": -0.57, "electronic_energy_to_part_the_unrelaxed_fragments_kJ_per_mol": 473, "their_relaxation_afterwards_kJ_per_mol": {"the rest": -23, "the ligand": 0}}, "ceilings_on_the_rate": {"method": "A rough ceiling, as no path was searched: the equilibrium constant, times the rate at which the two products would rejoin if every collision of hard spheres 5 Å across did so, and at most kT/h. A barrier to rejoining, a change of spin or the need to line up makes the real rate lower, perhaps by powers of ten. It's the forward rate alone, in the high-pressure limit, so a small molecule at a reactor's pressure can be far slower, and a surface far faster. The rates aren't checked against measurements, and an error of 10 kJ/mol changes one 8-fold at 300 °C. The methods share their entropies, whose error can be tenfold too, and isn't in the spread.", "200 °C": {"log10_of_the_rate_per_s": {"ωB97M-V": -30.0, "PBE0-D3(BJ)": -30.9, "r²SCAN-D4": -31.6, "ωB97M(2)": -31.2, "CCSD(T)": -30.1}, "spread_across_methods_in_powers_of_ten": 1.6, "in_ωB97M-V": {"set_by": "the products' parting", "ΔH_kJ_per_mol": 435, "log10_of_the_prefactor_of_exp(−ΔH/RT)_per_s": 18.0}}, "300 °C": {"log10_of_the_rate_per_s": {"ωB97M-V": -21.6, "PBE0-D3(BJ)": -22.3, "r²SCAN-D4": -23.0, "ωB97M(2)": -22.7, "CCSD(T)": -21.7}, "spread_across_methods_in_powers_of_ten": 1.3, "in_ωB97M-V": {"set_by": "the products' parting", "ΔH_kJ_per_mol": 435, "log10_of_the_prefactor_of_exp(−ΔH/RT)_per_s": 18.0}}, "400 °C": {"log10_of_the_rate_per_s": {"ωB97M-V": -15.8, "PBE0-D3(BJ)": -16.4, "r²SCAN-D4": -16.9, "ωB97M(2)": -16.6, "CCSD(T)": -15.9}, "spread_across_methods_in_powers_of_ten": 1.1, "in_ωB97M-V": {"set_by": "the products' parting", "ΔH_kJ_per_mol": 435, "log10_of_the_prefactor_of_exp(−ΔH/RT)_per_s": 18.0}}}, "species": [{"species": "W(NtBu)2Cl2", "name": "bis(tert-butylimido)dichlorotungsten", "formula": "C8H18Cl2N2W", "spin": "singlet", "starts_relaxed": {"by the learned potential": 32, "by DFT, until clearly higher": 2}, "in_PBE0-D3(BJ)": {"bonds_to_the_centre": [{"ligand": "NtBu", "count": 2, "distances_Å": {"W–N": 1.732}, "bond_order": 1.92, "relaxed_force_constant_N_per_m": 780, "ligand's_intrinsic_charge_e": -0.3}, {"ligand": "Cl", "count": 2, "distances_Å": {"W–Cl": 2.282}, "bond_order": 0.81, "relaxed_force_constant_N_per_m": 261, "ligand's_intrinsic_charge_e": -0.38}], "angles_degrees": {"Cl–W–Cl": [117], "Cl–W–N": [107], "N–W–N": [111]}, "centre's_charge_e": {"intrinsic": 1.36, "Bader": 2.43}, "dipole_moment_D": 3.6, "highest_filled_level_eV": -7.13, "orbital_gap_eV": 5.2, "zero_point_energy_kJ_per_mol": 673.1, "entropy_at_298_K_J_per_mol_K": 569, "strongest_harmonic_infrared_bands_[cm⁻¹,km/mol]": [[1303, 350], [1359, 126], [3054, 117], [3137, 113], [3142, 106]], "atoms_Å": "W 0.000 0.000 0.000; C -2.508 2.703 0.817; C -1.115 2.918 0.233; C -1.205 3.450 -1.195; C -0.323 3.888 1.109; N -0.406 1.671 0.210; H -3.046 3.651 0.870; H -3.083 2.015 0.196; H -2.440 2.285 1.822; H -0.208 3.578 -1.618; H -1.714 4.416 -1.205; H -1.760 2.758 -1.829; H -0.233 3.498 2.124; H 0.680 4.032 0.706; H -0.826 4.856 1.151; C -3.085 -0.187 -2.171; C -2.645 -1.228 -1.145; C -2.535 -2.601 -1.805; C -3.626 -1.280 0.024; N -1.349 -0.882 -0.635; H -4.056 -0.457 -2.590; H -2.361 -0.124 -2.984; H -3.170 0.797 -1.709; H -3.504 -2.907 -2.203; H -2.204 -3.345 -1.079; H -1.814 -2.574 -2.623; H -3.701 -0.305 0.507; H -3.294 -2.006 0.767; H -4.617 -1.571 -0.330; Cl 1.666 -0.102 -1.557; Cl 0.449 -0.849 2.070"}}, {"species": "W(NtBu)2Cl", "name": "bis(tert-butylimido)chlorotungsten", "formula": "C8H18ClN2W", "spin": "doublet", "⟨S²⟩_in_ωB97M-V": 0.761, "starts_relaxed": {"by the learned potential": 32, "by DFT, until clearly higher": 2}, "in_PBE0-D3(BJ)": {"bonds_to_the_centre": [{"ligand": "NtBu", "count": 2, "distances_Å": {"W–N": 1.741}, "bond_order": 1.94, "relaxed_force_constant_N_per_m": 761, "ligand's_intrinsic_charge_e": -0.35}, {"ligand": "Cl", "count": 1, "distances_Å": {"W–Cl": 2.304}, "bond_order": 0.73, "relaxed_force_constant_N_per_m": 229, "ligand's_intrinsic_charge_e": -0.46}], "angles_degrees": {"Cl–W–N": [122], "N–W–N": [113]}, "centre's_charge_e": {"intrinsic": 1.17, "Bader": 2.05}, "centre's_intrinsic_spin_population": 1.17, "dipole_moment_D": 3.0, "highest_filled_level_eV": -6.62, "orbital_gap_eV": 4.01, "zero_point_energy_kJ_per_mol": 667.6, "entropy_at_298_K_J_per_mol_K": 559, "strongest_harmonic_infrared_bands_[cm⁻¹,km/mol]": [[1301, 365], [1357, 102], [3051, 131], [3135, 126], [3139, 121]], "atoms_Å": "W 0.000 0.000 0.000; C 1.118 2.478 -2.609; C 1.862 1.198 -2.232; C 3.299 1.525 -1.829; C 1.851 0.216 -3.401; N 1.197 0.588 -1.118; H 1.096 3.169 -1.765; H 0.090 2.250 -2.894; H 1.612 2.970 -3.448; H 3.828 0.616 -1.540; H 3.834 1.989 -2.660; H 3.309 2.211 -0.981; H 0.827 -0.027 -3.686; H 2.360 -0.709 -3.126; H 2.363 0.650 -4.263; C -2.421 -0.021 -2.938; C -2.754 0.302 -1.484; C -3.117 1.779 -1.340; C -3.908 -0.573 -0.999; N -1.610 0.044 -0.660; H -1.599 0.604 -3.289; H -2.124 -1.066 -3.038; H -3.289 0.155 -3.578; H -3.336 2.018 -0.299; H -2.289 2.408 -1.672; H -3.996 2.011 -1.944; H -3.644 -1.629 -1.075; H -4.801 -0.395 -1.602; H -4.140 -0.352 0.044; Cl 0.372 0.004 2.274"}}, {"species": "Cl", "name": "chlorine atom", "formula": "Cl", "smiles": "[Cl]", "spin": "doublet", "⟨S²⟩_in_ωB97M-V": 0.752}], "run_times": ["search over shapes, conformers and spins, with the learned potential OrbMol-v2, 2 runs (30 to 31 atoms): 228 to 299 s each on 4 vCPUs (AMD EPYC, Intel Xeon).", "PBE0-D3(BJ) relaxations and vibrations, in the DFT code, 2 runs (30 to 31 atoms): 1,037 to 1,458 s each on 16 vCPUs (AMD EPYC).", "single points in four functionals, with PBE0's charges and bond orders, in the DFT code, 2 runs (30 to 31 atoms): 277 to 377 s each on 16 vCPUs (AMD EPYC).", "PBE0-D3(BJ) relaxations and vibrations, in the DFT code (1 atoms): 5 s on 4 vCPUs (Intel Xeon).", "single points in four functionals, with PBE0's charges and bond orders, in the DFT code (1 atoms): 7 s on 4 vCPUs (Intel Xeon).", "PBE0 single points without and with spin–orbit coupling, in the DFT code, 2 runs (30 to 31 atoms): 54 to 151 s each on 16 vCPUs (AMD EPYC).", "CCSD(T) in a triple-zeta basis, and MP2 in a quadruple-zeta one, in the DFT code, 2 runs (30 to 31 atoms): 75 to 311 s each on one H200.", "PBE0 single points without and with spin–orbit coupling, in the DFT code (2 atoms): 3 s on 4 vCPUs (AMD EPYC).", "CCSD(T) in a triple-zeta basis, and MP2 in a quadruple-zeta one, in the DFT code (1 atoms): 4 s on 4 vCPUs (AMD EPYC).", "PBE0-D3(BJ) single points of the two unrelaxed fragments, in the DFT code (30 atoms): 46 s on 8 vCPUs (AMD EPYC)."]}